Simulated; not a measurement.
{"formula": "BiSbO4", "space_group": "Cmcm", "property": "effective masses", "method": {"name": "r²SCAN without spin–orbit coupling or phonons, as the bare bands' conductivity masses, averaged over each edge's carriers at 300 K", "program": "The DFT code and BoltzTraP2 26.3.1", "known_error": "In our tests against HSE06 with spin–orbit coupling, r²SCAN's mean masses were 8% off for the electrons of 12 semiconductors and 13% off for the holes of nine, which were mostly too light."}, "notes": ["A carrier's mass is the harmonic mean over directions.", "The distance to the next band is the least at one k-point, among the states within 0.1 eV of the edge.", "Spin–orbit coupling on its heavy atoms can change the masses markedly.", "Coordinates of k are in the reciprocal axes of the conventional cell."], "caution": "The crystal's structure or ground state is in some doubt; see the notes after the results.", "values": {"electron_mass_mₑ": 0.76, "electron_masses_by_direction_mₑ": {"along c": 0.43, "along b": 0.93, "along a": 1.9}, "electron_density_of_states_mass_mₑ": 1.1, "effective_density_of_conduction_states_at_300_K_per_cm3": 2.8e+19, "conduction_bottom_at": "Γ", "distance_to_the_next_conduction_band_eV": 1.5, "hole_mass_mₑ": 1.6, "hole_masses_by_direction_mₑ": {"along a": 0.7, "along c": 3.9, "along b": 6.6}, "hole_density_of_states_mass_mₑ": 3.7, "effective_density_of_valence_states_at_300_K_per_cm3": 1.8e+20, "valence_top_at": "near k = (0.46, 0.02, 0.04)", "distance_to_the_next_valence_band_eV": 0.01}, "structure": {"cell": {"a": 3.937, "b": 14.983, "c": 5.556}, "sites": [["Bi", "4c", 0, 0.3125, 0.25], ["Sb", "4c", 0, 0.0873, 0.25], ["O", "4a", 0, 0, 0], ["O", "4c", 0, 0.6028, 0.25], ["O", "8f", 0, 0.1891, 0.0123]], "relaxed_in": "r²SCAN", "starting_structure": "a calculated one from the Open Quantum Materials Database"}, "ground_state": {"method": "r²SCAN", "program": "dft", "energy_above_hull_meV_per_atom": 82, "magnetic_order": "none"}, "notes_on_the_results": {"notes": ["The remaining notes are on the crystal's structure and ground state.", "The crystal lies 82 meV per atom above another structure of this formula, a measured one (COD 1558107) in space group C2/c.", "Without spin–orbit coupling, a wide gap in r²SCAN of an oxide of Bi is typically within about 10% of the measured edge of absorption."]}, "run_times": {"this_property": ["r²SCAN single point with band energies, 2 runs (12 atoms, 48 k-points): 9 s (bands at 1 k-point) and 33 s (bands at 80 k-points) on 4 vCPUs (Intel Xeon).", "r²SCAN single point with band energies, 4 runs (12 atoms, 48 k-points): from 8 s (bands at 284 k-points) to 8 s (bands at 320 k-points) on 16 vCPUs (AMD EPYC), summing to 32 s.", "BoltzTraP2, band interpolation and Boltzmann transport (12 atoms, 5 bands, 581 irreducible k-points): 7 s on 4 vCPUs (AMD EPYC).", "Together these used 12 vCPU-minutes."]}}